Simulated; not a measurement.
{"compound": "C8H5F15Si", "formula": "C8H5F15Si", "g_per_mol": 414.2, "smiles": "CC[Si](C(F)(F)C(F)(F)F)(C(F)(F)C(F)(F)F)C(F)(F)C(F)(F)F", "crystal": "The start is a measured structure (at 100 K, Waerder et al., 2015, doi:10.1039/c5dt02010g; COD 7035526). As it's used here, it's in P2_12_12_1 and is made of molecules, with 4 C8H5F15Si in a primitive cell.", "method": "Plane-wave PAW DFT in VASP 6.6.1, at 520 eV, without spin–orbit coupling. rev-vdW-DF2 relaxed the crystal, with its cell and in its starting symmetry unless a mode at Γ proved clearly unstable, and the free molecule. r²SCAN-D4, r²SCAN+rVV10 and, in all but the dearest crystals, PBE0-D4 are single points on those structures. The compound is taken to stay this crystal and to evaporate whole: melting, other crystal forms, the loss of a ligand and decomposition weren't calculated, so a value doesn't show that it can be sublimed. Each molecule is in a cube that keeps it over 9 Å from its images, with a dipole correction. The crystal's k-mesh is 2×2×1 for its energies, in a primitive cell of 8.5×8.7×18.3 Å, and repeats over at least 10.5 Å for its relaxation. PBE0's exact exchange is cut off at 7 Å in both phases. No larger or smaller molecule was tried in the vapour. Its vibrations weren't calculated, so it has no vapour pressure, and the crystal's stability is untested.", "known_errors": ["In a check against measurements, rev-vdW-DF2 met our marks for enthalpies and temperatures, but missed our mark for changes between like compounds. They're mostly halides, carbonyls, cyclopentadienyls and β-diketonates, with no amide or alkoxide. Some vibrations, single points and gases' shapes were redone after its first scores.", "On 69 measured crystals the enthalpy's mean error was 13% in rev-vdW-DF2, 13% in r²SCAN-D4, 19% in r²SCAN+rVV10 and 11% in PBE0-D4, with biases of +8%, +3%, +17% and +3%. Part of that is the measurements', as two of one compound differ by 13% on average, in the 39 that have several. In rev-vdW-DF2 the change between 92 like pairs was off by 14 kJ/mol (81% of its mean size), with the right sign in 40 of the 53 changes of 10 kJ/mol or more.", "On 29, the kelvins at which a measured pressure is reached were off by 8%, 12%, 8% and 12%, in that order of methods, and the pressures by a mean 1.0, 1.6, 1.0 and 1.7 powers of ten. For the 16 metal-organics, hypothetical packings included, log10 of the calculated pressure over the measured one averaged +1.2, +1.9, +0.1 and +2.4, and 9 M(acac)3's entropies of sublimation were 12 to 20% too high, which r²SCAN+rVV10's high enthalpies offset.", "Hypothetical packings were off by 24% in 25 enthalpies and 15% in 6 temperatures, in rev-vdW-DF2. The worst temperature, ZrBr4's, was off by -44%.", "A second DFT program, our DFT code, repeated 44 early crystals' static energies on the same structures. It differed by a mean 1.5% in r²SCAN+rVV10, but was always lower in rev-vdW-DF2: by 4 to 7% for compounds with carbon, and by up to 18% for halides.", "In small crystals, 680 eV (six tested) or finer grids (five) moved the static energies by 0.6% at most. Another 3 Å on the least vacuum and the mesh's least repeat (eleven) moved them by up to 0.3%, or 2% in SbI3. A larger cell for the vibrations moved six crystals' entropies by up to 1.6%, and their lowest optical modes by up to 7%, but in 39 whose first cell had forces of over 0.04 eV/Å it moved the entropy by up to 6%, and in 17 of those a low mode by 10 to 58%. ", "For a random 30 early molecules of over 35 atoms, a longer search of the gas's shapes, from another seed, gained at most 0.6 kJ/mol (0.3% of the static energy). "], "spin": {"net_unpaired_electrons": "0", "about": "No other spin of the crystal's own molecule was calculated."}, "sublimation": [{"change": "C8H5F15Si, crystal → C8H5F15Si, gas", "static_energy_kJ_per_mol": {"rev-vdW-DF2": 75.9, "r²SCAN-D4": 70.8, "r²SCAN+rVV10": 91.4, "PBE0-D4": 60.6, "range": "30.8 kJ/mol, 41% of their mean size"}, "enthalpy_at_298_K_kJ_per_mol_guessed_as_2RT_less": {"rev-vdW-DF2": 71.0, "r²SCAN-D4": 65.8, "r²SCAN+rVV10": 86.4, "PBE0-D4": 55.6, "range": "30.8 kJ/mol, 44% of their mean size"}}], "parts_of_the_first_static_energy_kJ_per_mol": {"parting_the_rigid_molecules_in_rev-vdW-DF2": 79.3, "their_relaxing_in_the_gas_in_rev-vdW-DF2": -3.4, "the_D4_term_of_r²SCAN-D4": 45.3, "the_D4_term_of_PBE0-D4": 70.3}, "in_rev-vdW-DF2": {"mean_bonds_Å": {"measured": {"Si–C": 1.913}, "relaxed_crystal": {"Si–C": 1.932}, "gas": {"Si–C": 1.933}}, "crystal": {"density_g_per_cm3": 2.031, "short_contacts_between_molecules_Å": {"F···H": 2.47, "F···F": 2.81, "F···C": 3.17}, "space_group": "P2_12_12_1", "hall_symbol": "P 2ac 2ab", "cell_Å_and_degrees": [8.502, 8.71, 18.29, 90.0, 90.0, 90.0], "fractional_sites": "Si 0.1693 0.4760 0.4057; F 0.3676 0.6573 0.2126; F 0.4372 0.7248 0.3239; F 0.4647 0.4849 0.2883; F 0.3593 0.6420 0.6024; F 0.3128 0.4023 0.5711; F 0.1176 0.5677 0.5784; F 0.2667 0.0118 0.3593; F 0.0629 0.1545 0.3294; F 0.2953 0.2017 0.2815; F 0.1370 0.4773 0.2596; F 0.1207 0.7104 0.3102; F 0.2512 0.7440 0.4696; F 0.4534 0.5804 0.4638; F 0.4153 0.2665 0.4176; F 0.1866 0.1975 0.4685; C 0.8362 0.4652 0.3673; C 0.3720 0.6116 0.2834; C 0.2706 0.5504 0.5591; C 0.2199 0.1561 0.3430; C 0.9568 0.4836 0.4294; C 0.2047 0.5740 0.3112; C 0.2937 0.5904 0.4774; C 0.2540 0.2667 0.4071; H 0.8430 0.5612 0.3285; H 0.7168 0.4642 0.3906; H 0.8522 0.3578 0.3368; H 0.9397 0.3946 0.4716; H 0.9389 0.5942 0.4575"}, "gas": {"C8H5F15Si": {"search": "The learned potential OrbMol-v2 relaxed 32 shaken starts, with any groups turned, and no other isomer tried. DFT relaxed the shape that it has in the crystal's start, and the potential's lowest. The second ended lower, by 1.8 kJ/mol.", "dipole_D": 3.01, "structure_Å": "Si 0.330 0.264 -0.234; F -0.048 -1.027 -3.224; F -0.944 -2.499 -1.852; F -2.227 -1.319 -3.185; F 2.558 -2.570 1.904; F 1.476 -0.885 2.801; F 3.034 -0.511 1.290; F -1.402 3.304 2.084; F -0.574 3.332 0.045; F -2.427 2.222 0.474; F -2.296 -0.527 -0.532; F -1.554 0.988 -2.004; F 1.571 -2.108 -0.522; F -0.074 -2.187 0.989; F -1.098 0.517 2.134; F 0.755 1.756 1.957; C 2.660 0.497 -1.989; C -1.116 -1.284 -2.418; C 2.027 -1.354 1.660; C -1.218 2.564 0.970; C 1.629 1.255 -1.136; C -1.223 -0.188 -1.332; C 0.972 -1.416 0.528; C -0.370 1.303 1.268; H 3.266 -0.187 -1.380; H 3.342 1.216 -2.465; H 2.185 -0.090 -2.786; H 1.072 1.984 -1.751; H 2.140 1.847 -0.356"}}}, "run_times": ["r²SCAN single point on a molecule, to choose its spin, in VASP (29 atoms): 69 s on 16 vCPUs (AMD EPYC).", "rev-vdW-DF2 relaxation of a crystal and its cell in VASP (116 atoms): 1,985 s on 16 vCPUs (AMD EPYC).", "single points on a crystal, up to r²SCAN+rVV10, in VASP (116 atoms): 327 s on 16 vCPUs (AMD EPYC).", "single points on a crystal, up to PBE0, in VASP (116 atoms): 4,600 s on 16 vCPUs (AMD EPYC).", "rev-vdW-DF2 single point on a molecule in its crystal's shape, in VASP (29 atoms): 104 s on 16 vCPUs (Intel Xeon).", "a search of a molecule's shapes, with the learned potential OrbMol-v2 (29 atoms): 79 s on 8 vCPUs (AMD EPYC).", "rev-vdW-DF2 relaxation of a molecule in VASP, 2 runs (29 atoms): 409 to 521 s each on 16 vCPUs (AMD EPYC).", "single points on a molecule, up to r²SCAN+rVV10, in VASP (29 atoms): 250 s on 16 vCPUs (Intel Xeon).", "single points on a molecule, up to PBE0, in VASP (29 atoms): 315 s on 16 vCPUs (AMD EPYC)."]}